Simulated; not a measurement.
{"formula": "Y3Cu8In", "space_group": "R3m", "property": "optical response and colour of a metal", "method": {"name": "r²SCAN", "program": "dft", "known_error": "In our tests on 21 metals, its reflectance near 633 nm missed the measured one by 4 percentage points in the median, but by 19 to 28 in copper, TiN and AuAl₂, and in an earlier test by 38 in VN."}, "notes": ["The spectrum is that of independent particles, without local fields or spin–orbit coupling. The free electrons' damping isn't calculated, but taken as 0.1 eV. The transitions between bands are smeared by 0.1 eV, and their lifetimes, which would smooth peaks and dips, are left out.", "A reflectance is a flat surface's at normal incidence, and the colour is that of its mirror reflection in daylight. They and ε are means over polarisations. The film is free-standing and has that mean ε, and the sunlight is AM1.5G. The sphere is far smaller than the wavelength, and a value for a range is a mean over photon energy. The dip is the lowest clear local minimum from 390 to 750 nm, and its place is only rough.", "r²SCAN puts the filled d bands of Cu too high, so any transitions from them begin too low, in a true metal by some tenths of an eV.", "The lowest plasmon is taken as the first energy at which ε₁ rises through zero with an ε₂ under 2, or under 5 if that zero is sharp. The strongest peak of energy loss can lie far higher. Over 8 eV ε₁ often grazes zero, so the plasmon can be many eV wide, and another zero could have counted. Its energy hasn't been tested against measurement."], "structure": {"cell": {"a": 5.145, "c": 25.438}, "sites": [["Y", "3a", 0, 0, 0], ["Y", "3a", 0, 0, 0.1256], ["Y", "3a", 0, 0, 0.5088], ["Cu", "3a", 0, 0, 0.3156], ["Cu", "3a", 0, 0, 0.817], ["Cu", "9b", 0.1668, 0.8332, 0.3995], ["Cu", "9b", 0.1695, 0.8305, 0.8995], ["In", "3a", 0, 0, 0.6321]], "relaxed_in": "r²SCAN", "starting_structure": "a calculated one from the Alexandria database"}, "values": {"unscreened_plasma_energy_of_free_electrons_eV": 2.72, "least_unscreened_plasma_energy_over_polarisations_eV": 2.47, "polarisation_of_plasmon_and_onset": "across c", "lowest_plasmon_eV": 12.53, "interband_onset_eV": null, "reflectance_percent": {"450 nm": 57, "550 nm": 54, "633 nm": 58, "650 nm": 58}, "permittivity_at_633_nm": {"ε1": -4.5, "ε2": 18}, "dip_in_reflectance": {"wavelength_nm": 540, "reflectance_percent": 54}, "interband_ε2": {"0.5 eV": 103, "0.75 eV": 59, "1 eV": 43, "1.25 eV": 33, "1.5 eV": 24, "2 eV": 18, "3 eV": 12, "5 eV": 7.6}, "plasmonic_quality_−ε1/ε2_at_633_nm": 0.25, "colour_CIELAB": {"L*": 79, "a*": 1, "b*": -2, "C*": 2}, "sunlight_absorbed_by_an_opaque_piece_percent": 37, "daylight_through_a_10_nm_film_percent": 24, "width_of_hyperbolic_range_eV": 0.0, "absorption_of_a_small_sphere_in_water_um2_per_um3": {"400 to 700 nm": 17, "700 to 1350 nm": 5.1}, "mean_interband_ε2_from_800_to_2500_nm": 48}, "ground_state": {"method": "r²SCAN", "program": "dft", "energy_above_hull_meV_per_atom": 85, "magnetic_order": "none"}, "notes_on_the_results": {"notes": ["The free electrons' plasma energy is 2.72 eV (2.8 across c and 2.5 along c). The plasmon is given for light polarised across c, where the crystal conducts best. That polarisation's ε₁ first rises through zero at 0.14 eV, but with an ε₂ of 361 that is too damped to count as a plasmon. The lowest zero that is sharp, or has little loss, is the plasmon at 12.53 eV.", "For light polarised across c, the ε₂ of the transitions between bands is already over 1 at 0.3 eV, the lowest energy that is looked at, so no onset is given. A clear window, in which it stays under 1 just above the plasmon, is looked for only where the plasmon lies under 5 eV.", "At 633 nm, depending on the polarisation, it reflects 56% across c and 61% along c, a contrast of 6 points by the unrounded values.", "The absorption of a small sphere of it in water has no strong, clear peak between 0.5 and 5 eV, but rises to 66 μm² per μm³ by 5 eV. The sphere's plasmon needs ε₁ near −3.5 and a small ε₂.", "From 0.46 eV to 0.52 eV, ε₁ is negative for one polarisation and positive for another. But to count as hyperbolic it has to be larger in size than ε₂ in both, and no such range is 0.05 eV wide. Within that stretch it comes nearest at 0.48 eV, where ε is −62 + 115i across c and 3.0 + 112i along c."]}, "run_times": {"this_property": ["r²SCAN single point with independent-particle optics (12 atoms, 338 k-points, 169-point k-mesh for the optics, 175 bands, k·p interpolation between the k-points): 2.9 min on 4 vCPUs (Intel Xeon)."]}}